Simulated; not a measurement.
{"formula": "CuPdSbS3", "space_group": "P2_12_12_1", "property": "point defect", "of": {"defect": "Cu on Pd's site"}, "method": {"name": "r²SCAN supercell at one k-point, searched from several starting structures in PBEsol, corrected for its size, and set against HSE06's band edges", "program": "VASP 6.6.1, with our DFT code for the band edges and the permittivity, and pydefect 0.10.1 for the correction"}, "notes": ["Charges from +1 to −3 were calculated, in a supercell of 96 atoms whose images lie 12.6 Å apart. There, at one mean-value k-point, away from Γ, VASP relaxed 13 defect structures with PBEsol, and then, with r²SCAN, the best at each charge that the defect held. A relaxation stops, often at its first step in the second functional, once it is predicted to gain under 4 meV more in the first or 8 meV in the second, and that gain is counted. One that runs out of steps may have up to 50 meV left. The size correction (after Kumagai and Oba) uses a static permittivity of 20 to 29 by axis.", "Where Cu has a partly filled d or f shell, its levels are less sure, since r²SCAN misplaces such a shell.", "Each charge's spin was chosen at a k-point that splits degenerate levels, and in PBEsol unless another came close there, so a higher one may be the true one. Only the nearest neighbours are listed, so longer bonds may be left out.", "The remaining notes are on the crystal's structure and ground state.", "r²SCAN puts Cu's and Ag's filled d levels too high, so such a compound's gap is typically 0.6 to 1.1 eV too narrow, and can close."], "caution": "Some of these results are doubtful; see the notes after them.", "values": {"host_band_gap_eV": 1.34, "stable_charges": null, "transition_levels": [{"charges": "+1/0", "above_valence_band_eV": null, "below_conduction_band_eV": null}, {"charges": "0/-1", "above_valence_band_eV": 1.05, "below_conduction_band_eV": 0.29}], "formation_energy_with_fermi_level_at_valence_band_top_eV": {"+1": null, "0": 0.35, "-1": 1.41}, "formation_energy_with_fermi_level_in_mid_gap_eV": 0.35, "growth_for_these_energies": {"favours_the_defect": "most", "chemical_potentials_from_elements_at_0_K_eV": {"Cu": -0.63, "Pd": -1.06}, "in_equilibrium_with": ["elemental S", "solid Cu₉Sb₄S₁₂ (structure by analogy)", "solid Sb₂S₃ from the Materials Project"]}, "opposite_growth": {"chemical_potentials_from_elements_at_0_K_eV": {"Cu": -0.6, "Pd": -0.68}, "in_equilibrium_with": ["solid PdS from the Materials Project", "solid PdSb₂S₄ (structure by analogy)", "solid PdSbS from the Materials Project"], "adds_to_formation_energy_eV": 0.36}, "unpaired_electrons": {"+1": 0, "0": 1, "-1": 0}}, "structure": {"cell": {"a": 5.013, "b": 7.557, "c": 12.714}, "sites": [["Cu", "4a", 0.0266, 0.1184, 0.4361], ["Pd", "4a", 0.0059, 0.6303, 0.7508], ["Sb", "4a", 0.0417, 0.1241, 0.1278], ["S", "4a", 0.2203, 0.1284, 0.9134], ["S", "4a", 0.2284, 0.6295, 0.9161], ["S", "4a", 0.2491, 0.379, 0.7054]], "relaxed_in": "r²SCAN", "starting_structure": "a calculated one from the Open Quantum Materials Database"}, "ground_state": {"method": "r²SCAN", "program": "our DFT code", "energy_above_hull_meV_per_atom": 0, "magnetic_order": "none"}, "notes_on_the_results": {"notes": ["Aligned by the mean electrostatic potential, HSE06's valence-band top lies 0.50 eV below r²SCAN's, and its conduction-band bottom 0.15 eV above r²SCAN's, whose gap is 0.70 eV with the supercell's settings. These values leave out spin–orbit coupling, which narrows the ground state's gap by 0.03 eV. Unless it is said below, a deep level stays put while those edges move, so its depth changes by that edge's shift.", "At a charge of −1, it has 4 S at 2.29 to 2.42 Å, where Pd had 4 S at 2.33 to 2.38 Å. At a charge of 0, with one unpaired electron and 32% of the atoms' spin on one Cu, it has 4 S at 2.28 to 2.39 Å, where Pd had 4 S at 2.33 to 2.38 Å. At a charge of +1, it has 4 S at 2.27 to 2.35 Å, where Pd had 4 S at 2.33 to 2.38 Å.", "The following capture's numbers are only for information, and aren't settled, since the energy of one of its two charges isn't. At a charge of +1 the defect can capture an electron from the conduction-band bottom, which frees 0.78 eV. The atoms then move, by 1.6 amu^½ Å in mass-weighted distance, and give 0.07 eV to phonons, so the emission peaks at 0.71 eV. Of that relaxation, 0.03 eV is the correction for the cell's size, mostly for the ions' polarisation beyond it. The motion and its forces are only those within the cell. They relax too little within the cell for the phonons' energy to be told from noise, but by a classical estimate the band is 0.14 eV wide at half its height at 300 K. As it came, that energy is 20 meV, for a Huang–Rhys factor of 3.4, which is only for information. The two states' parabolas cross 1.8 eV up, which is the classical barrier to capture without light. Any error in HSE06's gap passes into these energies. This isn't the light of a transition within Cu's own d or f shells, which wasn't calculated. With so little relaxation the barrier can't be told from noise either. In our tests in GaN, this method's emission peaks were 0.15 to 0.9 eV too low.", "This method gives each carrier all of its band edge's move from r²SCAN to HSE06, or none of it, though a carrier may really take a part. Carriers that several atoms near the defect share are given none, which may leave the calculated state too low at a charge of +1 and 0. So the energy at a charge of +1 turns on that, and isn't settled. That leaves the list of stable charges and the level (+1/0) unsettled.", "These numbers aren't settled, and are only for information. The charges that came out stable are +1, 0 and −1. With the Fermi level at the valence-band top, the formation energy came out at −0.21 eV at a charge of +1. Counted from the valence-band top, the runs put the level (+1/0) at 0.56 eV."], "on_the_method": {"known_error": "This sort of defect wasn't checked systematically, but donors' levels deeper than 0.1 eV were 0.4 eV from measured ones on average, and anion vacancies' 0.6 eV; formation energies were 0.5 eV off for Schottky and Frenkel pairs, nearly all in halides, and a like calculation of neutral oxygen vacancies was 0.8 eV off."}}, "run_times": {"this_property": ["Our DFT code, r²SCAN single point (24 atoms, 24 k-points): 25 s on 4 vCPUs (Intel Xeon 6975P-C).", "Our DFT code, HSE06 single point with band energies (24 atoms, 54 k-points, bands at 3 k-points): 5.2 min on 32 vCPUs (Intel Xeon).", "Our DFT code, r²SCAN single point with band energies (24 atoms, 48 k-points, bands at 4 k-points): 47 s on 4 vCPUs (Intel Xeon).", "Our DFT code, r²SCAN DFPT Γ-point phonons, permittivity and Born charges with their ground state (24 atoms, 96 k-points, further k-points of its own for the field's response): 9.1 min on 16 vCPUs (Intel Xeon).", "pydefect, finite-size charge corrections, 21 runs: 2 to 4 s each on 4 vCPUs, summing to 50 s.", "Its runs, timed or not, include those on the perfect crystal, and any on an element, but not those behind its hull of competing phases."]}}